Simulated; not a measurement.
{"material": "amorphous Zn₅₅In₂₄Ga₂₁ oxide", "nominal_atomic_percent": {"Ga": 9.44, "In": 10.79, "O": 55.06, "Zn": 24.72}, "how_its_cells_were_made": "The learned potential PET-MAD-S 1.6 cooled 6 melts of about 99 atoms (starting temperature 2800 to 3500 K) at 62 to 77 K/ps, with its pressure corrected to DFT's, to 45% of their starting temperature, and then to 300 K in a few ps. VASP, in r²SCAN+rVV10 without spin, then relaxed each glass's atoms and volume at 0 K. Springs kept the hot anions from pairing. So fast a quench leaves more disorder than a real glass has, and the composition may really crystallise or unmix.", "cell": "Number 1 of 6. One cell's values scatter about the glass's.", "atoms_in_the_cell": {"Ga": 9, "In": 11, "O": 55, "Zn": 25}, "structure": {"method": "A learned potential's quench, last relaxed in r²SCAN+rVV10 by our DFT code.", "cubic_cell_side_angstrom": 10.957, "positions_angstrom": {"Ga": [[4.8, 8.41, 5.88], [8.74, 10.7, 8.19], [1.34, 3.94, 10.08], [1.59, 8.36, 6.03], [5.43, 4.75, 6.57], [4.23, 2.93, 2.78], [7.32, 8.14, 3.5], [0.3, 0.31, 6.14], [9.83, 8.18, 9.5]], "In": [[3.03, 5.91, 4.13], [6.92, 2.72, 8.38], [0.92, 5.5, 7.48], [6.6, 2.45, 4.49], [0.83, 4.2, 2.07], [5.52, 8.99, 0.48], [3.63, 8.59, 2.99], [3.0, 2.55, 7.75], [6.84, 3.09, 0.97], [5.11, 10.36, 8.21], [2.05, 9.75, 10.63]], "O": [[7.5, 0.5, 4.21], [0.64, 8.38, 10.08], [7.49, 9.19, 1.95], [1.93, 7.25, 2.85], [10.36, 9.34, 2.5], [8.99, 9.81, 9.97], [6.45, 3.17, 6.43], [4.85, 10.29, 6.01], [9.19, 7.43, 7.99], [4.45, 1.91, 1.26], [4.94, 5.34, 4.94], [3.25, 9.71, 8.99], [1.76, 7.34, 7.56], [5.89, 3.79, 2.69], [1.06, 3.42, 8.18], [8.26, 1.3, 9.05], [1.74, 10.15, 6.19], [0.08, 3.28, 0.34], [4.08, 6.41, 9.84], [4.4, 6.55, 2.43], [10.08, 1.72, 6.42], [9.52, 7.27, 0.21], [5.01, 10.1, 2.17], [3.97, 4.39, 7.59], [7.13, 10.24, 7.47], [8.29, 4.58, 0.88], [3.01, 3.12, 9.92], [10.75, 0.42, 4.27], [5.66, 8.24, 4.27], [1.73, 0.23, 1.05], [5.89, 3.39, 10.1], [2.76, 3.93, 3.12], [10.03, 4.98, 6.53], [0.07, 7.68, 5.22], [6.61, 5.66, 7.65], [4.62, 1.8, 4.18], [8.37, 3.34, 3.94], [8.29, 8.89, 4.89], [0.15, 5.41, 9.5], [5.02, 8.11, 7.66], [8.69, 3.94, 8.7], [7.59, 1.23, 1.28], [3.43, 8.52, 0.73], [4.76, 1.51, 8.37], [1.7, 5.04, 5.51], [7.57, 6.46, 2.81], [3.19, 7.87, 5.16], [6.62, 7.48, 10.6], [1.85, 5.34, 0.57], [2.68, 10.44, 3.51], [0.24, 3.31, 3.84], [10.48, 5.75, 2.92], [5.77, 10.68, 10.25], [10.09, 10.08, 7.16], [2.21, 1.72, 6.02]], "Zn": [[3.25, 7.77, 8.66], [6.65, 0.05, 2.49], [6.85, 10.31, 5.61], [10.76, 5.19, 4.78], [9.57, 4.23, 10.39], [0.87, 10.68, 2.75], [8.54, 5.63, 7.65], [9.55, 8.34, 6.32], [1.87, 3.15, 4.86], [7.8, 6.49, 0.73], [4.53, 1.75, 10.31], [10.11, 3.17, 7.58], [3.49, 0.37, 1.93], [5.94, 6.89, 8.93], [4.33, 4.56, 9.54], [9.78, 2.2, 4.52], [5.87, 5.68, 3.28], [0.11, 7.66, 3.22], [9.23, 10.28, 3.89], [7.62, 0.29, 10.59], [3.33, 0.29, 5.18], [9.21, 9.08, 0.99], [0.52, 6.66, 0.04], [8.76, 4.83, 2.85], [3.4, 6.52, 0.76]]}}, "density": {"method": "The volume that VASP's r²SCAN+rVV10 gave after the learned potential's quench.", "known_error": "It was 4% from the measured density (root mean square) in 45 oxide glasses and dense films.", "g_per_cm3": 5.56}, "thermal_conductivity": {"method": "Calculated by the harmonic theory of Allen and Feldman, in r²SCAN+rVV10 without spin, by our plane-wave PAW DFT code. That relaxed the cell's atoms again at its volume, to 0.003 eV/Å, and found its force constants by perturbation theory, at 500 eV and Γ. They were interpolated to 4×4×4 wavevectors, with the long-ranged forces of the Born charges. A mode's diffusivity sums its couplings to the others by the heat flux, and we gave that sum's delta function a Gaussian's standard deviation of 0.95 meV, which is four spacings of the lower half of the modes. The modes have Bose–Einstein statistics, and the structure is frozen at every temperature. Anharmonicity, the long free paths of sound waves, any electrons' heat and a film's interfaces are left out.", "known_error": "It usually reads low, and it failed its check on films. For about 55 bulk oxide glasses at room temperature, it gave a median 0.8 of the measured value, and 0.65 to 1.1 for eight in ten. About a quarter of those were measured as diffusivities, which we multiplied by our own heat capacities. For 19 oxide and nitride films the median was 0.8 too, but that range was 0.5 to 1.6, and it predicted the changes between one laboratory's films no better than assuming none. In–Zn and In–Ga–Zn oxides read 0.45 to 0.75, and no oxide of Hf or Zr could be checked. Other temperatures are nearly unchecked, and the cold values can be much lower still, as Si₃N₄'s was at 100 K.", "at_300_k_w_per_m_k": 0.692, "along_x_y_and_z_at_300_k_w_per_m_k": [0.706, 0.638, 0.731], "by_temperature_w_per_m_k": {"100 K": 0.429, "150 K": 0.539, "200 K": 0.611, "250 K": 0.659, "300 K": 0.692, "400 K": 0.731, "500 K": 0.753, "600 K": 0.765}}, "dielectric_response": {"method": "Perturbation theory in r²SCAN+rVV10 by our DFT code, on a shifted 2×2×2 mesh, with the ions' part from the harmonic modes at Γ. One soft mode can dominate that part in a cell.", "known_error": "These weren't themselves checked against measurements. In 356 oxide cells both constants were a median 2% above those of a method in VASP, whose static constant erred by about 25% against measured oxides. That one was 1.6 to 1.8 times too high for five of nine films with much La or Zr, and only 0.4 to 0.6 of the four highest measured constants, those of Nb₂O₅, SrTa₂O₆, LaLuO₃ and a bismuth borate.", "electronic_dielectric_constant": 4.02, "static_dielectric_constant": 13.3, "mean_born_charges_e": {"Ga": 2.8, "In": 3.07, "O": -2.01, "Zn": 2.06}}, "run_times": ["r²SCAN+rVV10 relaxation, perturbation theory with a field and Allen–Feldman sums in our DFT code (100 atoms): 739 s on 16 vCPUs (AMD EPYC)."]}